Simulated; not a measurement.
{"material": "amorphous In₆₇Zn₁₈Sn₁₅ oxide", "family": "amorphous oxide semiconductors", "design": {"base": "In", "second": "Zn", "second_percent": 18, "third": "Sn", "third_percent": 15, "fourth": null, "fourth_percent": 0}, "nominal_atomic_percent": {"In": 26.96, "O": 59.76, "Sn": 6.04, "Zn": 7.24}, "method": "One cell of this glass, which learned potentials quenched from the melt and DFT then relaxed. One cell's values scatter about the glass's. Springs kept the hot anions from pairing. So fast a quench leaves more disorder than a real glass has, and the composition may really crystallise or unmix. VASP then calculated the cells in r²SCAN+rVV10 at one k-point, without spin. A cell counts as relaxed if no force is over 0.15 eV/Å. A learned potential proposes how the ions follow a strain or a field, and directions in which it slides are pinned. That can leave one cell's modulus a fifth too high. The moduli are Voigt's averages, an upper bound. Neighbours are counted within 1.32 times the cation's usual distance to its three nearest anions, and their means are over the cations. The mean bond length averages each kind of bond's median. The formation energy is from the elements' crystals and molecules, whose runs had their own cutoff and k-meshes, with no correction. The electrons' responses are plain r²SCAN's. The spectrum is of independent electrons on a finer mesh, with the empty bands raised by HSE06's shift. Tauc's line is fitted where α is 30,000 to 200,000 per cm, and no gap is given where it ends well below the cells' lowest transitions. The index is at 633 nm, from ε∞ in a finite field, with that spectrum's dispersion.", "check_against_measurements": {"summary": "Against measurements on dense films and bulk glasses of oxides and oxynitrides, this method's mean error, and its root-mean-square error in a change, were: density 1% low and 5% (45 cases); Young's modulus 18% low and 21% (29 cases); index 1% high and 3% (34 cases); dielectric constant κ 3% low and 37% (76 cases); Tauc gap 13% low and 23% (31 cases, and 1 with no value). Over amorphous materials of all sorts, they were 1% high and 2% for 50 bond lengths, and 1% high and 13% for 53 coordination numbers. No formation energy or thermal conductivity was compared.", "properties": {"density": {"bar": "met", "least_change_taken_as_resolved": "12%"}, "Young's modulus": {"bar": "missed, with an error in a change of 21% (23% among films), against a bar of 11% and 64% for predicting no change", "least_change_taken_as_resolved": "26%"}, "refractive index": {"bar": "missed, with an error in a change of 4.1% among films, against a bar of 3.5% and 19% for predicting no change", "least_change_taken_as_resolved": "7%"}, "dielectric constant κ": {"bar": "missed, with an error in a change of 37% (45% among films), against a bar of 15% and 90% for predicting no change", "least_change_taken_as_resolved": "57%"}, "mean bond length": {"bar": "missed, with an error in a change of 2.7% among films, against a bar of 2% and 22% for predicting no change", "least_change_taken_as_resolved": "4%"}, "mean coordination number": {"bar": "missed, with an error in a change of 13% (15% among films), against a bar of 10% and 69% for predicting no change", "least_change_taken_as_resolved": "17%"}}}, "atoms_in_the_cell": {"In": 26, "O": 58, "Sn": 6, "Zn": 7}, "density_g_per_cm3": 6.738, "youngs_modulus_gpa": 123.936, "mean_coordination": 5.436, "mean_bond_length_angstrom": 2.123, "formation_energy_ev_per_atom": -1.75, "bulk_modulus_gpa": 127.034, "shear_modulus_gpa": 46.335, "failures": [], "structure_from_the_learned_potential": {"cubic_cell_side_angstrom": 10.798, "positions_angstrom": {"In": [[0.75, 9.715, 2.571], [9.023, 9.724, 8.12], [5.626, 9.61, 9.931], [4.672, 2.192, 9.982], [9.037, 1.708, 10.02], [5.891, 8.765, 2.209], [3.966, 9.63, 5.602], [8.847, 8.441, 0.851], [1.084, 6.093, 1.62], [8.273, 9.066, 4.297], [2.018, 1.446, 4.823], [1.522, 1.239, 7.944], [5.565, 0.989, 4.159], [6.757, 3.857, 4.862], [4.374, 5.759, 2.316], [1.115, 2.24, 0.918], [10.31, 3.772, 3.737], [9.338, 4.581, 0.479], [3.169, 7.262, 7.87], [0.798, 4.251, 6.922], [4.167, 3.957, 6.849], [5.409, 6.795, 5.336], [8.48, 1.051, 2.374], [6.205, 1.229, 7.329], [0.03, 7.315, 9.185], [9.252, 1.439, 6.112]], "O": [[6.195, 5.085, 6.545], [0.373, 5.392, 5.242], [1.335, 2.701, 3.074], [2.131, 8.224, 6.013], [4.856, 8.135, 6.885], [4.758, 8.304, 3.97], [2.981, 5.998, 0.432], [7.586, 4.489, 1.596], [7.439, 1.634, 0.596], [8.585, 4.955, 4.509], [7.865, 7.752, 2.681], [10.166, 5.282, 2.37], [6.984, 6.081, 8.927], [9.854, 2.39, 1.162], [2.827, 0.443, 6.517], [2.478, 5.782, 3.229], [6.981, 10.42, 3.279], [0.41, 1.243, 9.762], [5.658, 6.801, 1.135], [0.723, 4.42, 0.167], [4.927, 0.459, 8.894], [1.852, 8.443, 9.368], [5.726, 3.057, 8.3], [4.261, 9.416, 0.937], [0.305, 10.318, 7.625], [9.529, 9.967, 2.268], [9.769, 6.664, 0.053], [7.594, 7.496, 5.76], [10.063, 7.839, 7.282], [5.872, 10.623, 5.869], [1.349, 5.818, 8.392], [8.639, 3.68, 9.503], [10.198, 7.954, 4.604], [1.353, 8.128, 1.461], [6.882, 2.381, 3.312], [9.956, 9.248, 9.999], [9.353, 5.1, 7.297], [3.536, 5.883, 6.116], [0.931, 10.439, 4.467], [9.473, 1.907, 4.074], [2.513, 3.424, 5.47], [5.947, 5.57, 3.783], [7.057, 9.369, 0.567], [2.833, 2.828, 10.675], [4.552, 7.783, 9.542], [4.952, 1.434, 1.133], [7.746, 2.804, 6.493], [5.196, 2.556, 5.578], [3.989, 5.303, 8.749], [3.62, 0.355, 3.76], [9.142, 10.158, 5.879], [2.32, 3.272, 8.119], [0.299, 2.246, 6.486], [8.356, 0.925, 8.185], [4.452, 3.708, 2.569], [5.391, 4.095, 10.772], [7.127, 9.163, 8.515], [1.682, 0.164, 1.147]], "Sn": [[6.152, 3.057, 1.544], [5.374, 6.0, 10.112], [0.34, 9.199, 5.968], [2.365, 4.578, 9.787], [9.374, 6.406, 5.764], [7.53, 4.32, 7.955]], "Zn": [[0.929, 10.106, 10.158], [2.055, 6.474, 4.99], [6.697, 7.601, 7.621], [3.004, 8.101, 0.199], [3.586, 0.249, 1.753], [7.771, 5.875, 2.89], [2.887, 3.811, 3.632]]}}, "structure_relaxed_by_dft": {"cubic_cell_side_angstrom": 10.78, "positions_angstrom": {"In": [[0.76, 9.693, 2.593], [9.003, 9.71, 8.108], [5.612, 9.595, 9.908], [4.664, 2.182, 9.964], [9.015, 1.687, 10.014], [5.884, 8.753, 2.195], [3.946, 9.612, 5.575], [8.847, 8.43, 0.86], [1.074, 6.084, 1.605], [8.257, 9.054, 4.292], [2.013, 1.448, 4.828], [1.528, 1.229, 7.947], [5.548, 0.997, 4.134], [6.745, 3.855, 4.853], [4.375, 5.788, 2.336], [1.111, 2.232, 0.921], [10.299, 3.765, 3.739], [9.328, 4.568, 0.475], [3.164, 7.249, 7.851], [0.807, 4.243, 6.907], [4.165, 3.95, 6.839], [5.399, 6.785, 5.327], [8.471, 1.051, 2.375], [6.195, 1.201, 7.318], [0.036, 7.301, 9.174], [9.237, 1.44, 6.108]], "O": [[6.18, 5.088, 6.546], [0.37, 5.384, 5.23], [1.336, 2.69, 3.07], [2.125, 8.213, 5.998], [4.845, 8.133, 6.86], [4.71, 8.258, 3.926], [2.975, 5.993, 0.425], [7.572, 4.489, 1.577], [7.414, 1.626, 0.596], [8.575, 4.942, 4.506], [7.853, 7.744, 2.678], [10.146, 5.27, 2.371], [6.989, 6.07, 8.925], [9.831, 2.389, 1.173], [2.831, 0.439, 6.517], [2.467, 5.78, 3.212], [6.961, 10.402, 3.267], [0.407, 1.246, 9.754], [5.661, 6.798, 1.13], [0.72, 4.403, 0.158], [4.889, 0.448, 8.873], [1.854, 8.434, 9.341], [5.727, 3.037, 8.288], [4.253, 9.399, 0.926], [0.296, 10.309, 7.618], [9.524, 9.955, 2.272], [9.768, 6.651, 0.068], [7.578, 7.483, 5.744], [10.046, 7.817, 7.27], [5.855, 10.601, 5.838], [1.35, 5.808, 8.379], [8.638, 3.658, 9.484], [10.188, 7.943, 4.586], [1.344, 8.117, 1.457], [6.886, 2.382, 3.306], [9.931, 9.235, 9.984], [9.341, 5.085, 7.291], [3.525, 5.873, 6.099], [0.93, 10.429, 4.481], [9.468, 1.899, 4.075], [2.5, 3.425, 5.464], [5.956, 5.568, 3.776], [7.055, 9.347, 0.55], [2.827, 2.817, 10.662], [4.558, 7.767, 9.508], [4.929, 1.439, 1.144], [7.731, 2.805, 6.475], [5.174, 2.555, 5.556], [3.991, 5.288, 8.731], [3.6, 0.334, 3.764], [9.118, 10.141, 5.871], [2.327, 3.257, 8.111], [0.303, 2.239, 6.488], [8.332, 0.931, 8.17], [4.46, 3.732, 2.574], [5.384, 4.084, 10.748], [7.094, 9.181, 8.47], [1.67, 0.16, 1.154]], "Sn": [[6.142, 3.058, 1.543], [5.369, 5.989, 10.097], [0.334, 9.183, 5.968], [2.367, 4.566, 9.77], [9.359, 6.394, 5.757], [7.518, 4.303, 7.947]], "Zn": [[0.921, 10.085, 10.167], [2.044, 6.472, 4.971], [6.683, 7.585, 7.614], [2.997, 8.093, 0.19], [3.57, 0.242, 1.748], [7.784, 5.867, 2.878], [2.886, 3.81, 3.623]]}}, "run_times": ["melt and quench on the learned potential PET-MAD-S 1.6 (with VASP's single points, to correct its pressure), 6 runs (97 to 104 atoms): 3,036 to 6,156 s each on 16 vCPUs (AMD EPYC, Intel Xeon).", "r²SCAN+rVV10 relaxation in VASP, 6 runs (97 to 104 atoms): 1,147 to 4,867 s each on 16 vCPUs (AMD EPYC, Intel Xeon).", "r²SCAN response to a field in VASP, 4 runs (97 to 102 atoms): 2,043 to 2,769 s each on 16 vCPUs (AMD EPYC).", "r²SCAN+rVV10 force constants in VASP, 4 runs (97 to 102 atoms): 1,334 to 1,787 s each on 16 vCPUs (AMD EPYC, Intel Xeon).", "r²SCAN+rVV10 elastic constants in VASP, 6 runs (97 to 104 atoms): 1,742 to 4,531 s each on 16 vCPUs (AMD EPYC, Intel Xeon).", "HSE06 levels in VASP, 4 runs (97 to 102 atoms): 311 to 453 s each on 16 vCPUs (AMD EPYC).", "r²SCAN optical spectrum in VASP, 4 runs (97 to 102 atoms): 1,594 to 2,504 s each on 16 vCPUs (AMD EPYC)."]}